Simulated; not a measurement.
{"formula": "BaTa3Se6", "space_group": "P6_3/mcm", "property": "relaxed structure and formation energy", "method": {"name": "r²SCAN+rVV10", "program": "dft"}, "notes": ["A learned potential took the relaxation's first steps, and DFT finished it. No distortion of lower symmetry was looked for, except any that an order of spins or orbitals brings, so the crystal may be unstable against one.", "The values with spin–orbit coupling rest on a further run, with no atom moved. All the others leave it out.", "The hull is built from a list of measured and predicted phases of these elements, in the same method. Most of those were relaxed by a learned potential and then loosely by DFT, which in a few left the potential's cell as it was.", "In our tests the cohesive energies of 22 transition metals missed by 0.4 eV per atom on average, and a compound carries its elements' errors in proportion.", "The states at the Fermi level are averaged over about 0.1 eV.", "A label such as Ta1 counts that element's sites, in the structure's order.", "The formation energy is relative to bcc Ba, bcc Ta and trigonal Se.", "Our list of phases has no other structure of this formula, so none was compared."], "values": {"formation_energy_eV_per_atom": -1.246, "energy_above_hull_meV_per_atom": 0, "cohesive_energy_eV_per_atom": 5.59, "band_gap_eV": 0.0, "states_at_fermi_level_per_eV_per_atom": 0.4, "unenhanced_sommerfeld_coefficient_mJ_per_K2_per_mol_of_atoms": 0.95, "density_g_per_cm3": 7.41, "volume_Å3_per_atom": 25.88, "magnetic_order": "none", "formation_energy_with_spin_orbit_eV_per_atom": -1.244, "band_gap_with_spin_orbit_eV": 0.0, "states_at_fermi_level_with_spin_orbit_per_eV_per_atom": 0.4, "dimensions_of_bonding": 3, "is_polar": false, "nearest_neighbours_Å": {"Ta–Se": 2.59, "Ba–Se": 3.2}, "neighbours": {"Ba": "6 Se at 3.20 Å", "Ta1": "6 Se at 2.62 Å and 6 Ta at 3.48 Å [TaSe₆ trigonal prism]", "Ta2": "6 Se at 2.59 Å and 6 Ta at 3.48 Å [TaSe₆ trigonal prism]", "Se": "3 Ta (2 at 2.59 and 1 at 2.62 Å) and 1 Ba at 3.20 Å"}, "lowest_mixture_of_other_formulas": [{"formula": "BaTaSe3", "space_group": "P6_3/mmc", "share_of_atoms": 0.5, "formation_energy_eV_per_atom": -1.534, "structure_is_from": "the Materials Project"}, {"formula": "Ta3Se4", "space_group": "P6_3/m", "share_of_atoms": 0.263, "formation_energy_eV_per_atom": -0.842, "structure_is_by_analogy": true}, {"formula": "Ta7Se12", "space_group": "C2/m", "share_of_atoms": 0.237, "formation_energy_eV_per_atom": -0.915, "structure_is_by_analogy": true}], "energy_above_that_mixture_meV_per_atom": -41}, "structure": {"cell": {"a": 6.023, "c": 16.471}, "sites": [["Ba", "2b", 0, 0, 0], ["Ta", "2a", 0, 0, 0.25], ["Ta", "4c", "1/3", "2/3", 0.25], ["Se", "12k", 0.3381, 0, 0.1499]], "relaxed_in": "r²SCAN+rVV10", "before_relaxation": {"source": "a guess, made by putting other elements into another crystal's structure, and relaxing or resizing it with learned potentials", "space_group": "P6_3/mcm", "cell": {"a": 6.1, "c": 16.538}, "sites": [["Ba", "2b", 0, 0, 0], ["Ta", "2a", 0, 0, 0.25], ["Ta", "4c", "1/3", "2/3", 0.25], ["Se", "12k", 0.3371, 0, 0.151]]}}, "notes_on_the_results": {"notes": ["Through its 6 Se, Ba shares faces with 2 Ta, and corners with 12 Ta. Through its 6 Se, Ta1 shares faces with 2 Ba, and edges with 6 Ta. Through its 6 Se, Ta2 shares edges with 6 Ta, and corners with 6 Ba.", "The relaxed crystal is itself among the listed phases, one built by analogy with a form of PbTa₃S₆.", "No lower state came from starting with parallel or opposed spins."], "on_the_method": {"known_error": "On compounds with a large volume per atom in our tests, it missed measured formation enthalpies by 0.06 eV per atom and volumes by 1.7% on average. Its competing phases and elements may have used any of our builds. Put on one zero, their energies agreed within 0.13 meV per atom in nine of ten, but about one magnetic run in fifty ended in another state."}}, "run_times": {"relaxation_and_ground_state": ["The learned potential PET-MAD, first guess at the structure, which DFT may not use (20 atoms): 12 s on 4 vCPUs (AMD EPYC).", "r²SCAN+rVV10 single point, 2 runs (20 atoms): 17 s (32 k-points, spin-polarised) and 28 s (108 k-points, light settings) on 4 vCPUs.", "r²SCAN+rVV10 single point, 10 runs: from 8 s (20 atoms, 192 k-points) to 35 s (20 atoms, 108 k-points, spin-polarised, light settings) on 16 vCPUs, summing to 2.8 min.", "r²SCAN+rVV10 relaxation, 2 runs (20 atoms): 13 s (108 k-points, 5 steps) and 13 s (192 k-points, 4 steps) on 16 vCPUs (AMD EPYC).", "r²SCAN+rVV10 single point with band energies (20 atoms, 147 k-points, bands at 63 k-points): 29 s on 16 vCPUs (Intel Xeon).", "r²SCAN+rVV10 single point with density of states (20 atoms, 50 k-points, 400-point k-mesh for the density of states): 17 s on 16 vCPUs (AMD EPYC).", "r²SCAN+rVV10+SOC single point with density of states (20 atoms, 50 k-points, 400-point k-mesh for the density of states): 2.1 min on 16 vCPUs (Intel Xeon).", "Together these used 1.7 vCPU-hours."]}}